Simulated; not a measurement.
{"formula": "InAlN2", "space_group": "Pmc2_1", "property": "electronic permittivity and Born charges", "method": {"name": "HSE06 perturbation theory, with the ions held, on the structure from r²SCAN", "program": "dft", "known_error": "In our tests of HSE06 on 19 crystals without moments, the electronic permittivity was typically 2% from the measured one, and at worst 35% too low."}, "notes": ["Those differ slightly, which adds to the error of any difference between the runs, and can by itself fail a check.", "The indices and the reflectance, at normal incidence, hold well below the gap and above the vibrations, and the polarisability is by Clausius and Mossotti's relation. A single permittivity is a mean over directions, and the single index and the reflectance follow from the mean electronic permittivity. The principal indices are listed lowest first, and the birefringence is their spread.", "Tensors have x along a and y in the plane of a and b, and a Born tensor is that of the atom at its site's listed position, with a row for each direction of the field. An element's sites are numbered in the structure's order.", "The structure's stability wasn't tested in HSE06.", "The remaining notes are on the crystal's structure and ground state.", "The gap in r²SCAN is typically 20 to 30% too narrow, by our tests."], "caution": "Some of these results are doubtful; see the notes after them.", "values": {"electronic_permittivity": 5.22, "refractive_index": 2.29, "principal_refractive_indices": [2.253, 2.292, 2.312], "birefringence": 0.059, "reflectance_below_the_gap": 0.153, "electronic_polarisability_Å3_per_formula_unit": 7.13, "electronic_permittivity_tensor": [[5.07, 0, 0], [0, 5.25, 0], [0, 0, 5.34]], "born_charges_e": [{"site": "In", "mean": 2.81, "tensor": [[2.72, 0, 0], [0, 2.71, 0.14], [0, -0.23, 3.01]]}, {"site": "Al", "mean": 2.61, "tensor": [[2.6, 0, 0], [0, 2.64, 0.21], [0, -0.31, 2.6]]}, {"site": "N1", "mean": -2.67, "tensor": [[-2.7, 0, 0], [0, -2.6, 0.05], [0, 0.1, -2.71]]}, {"site": "N2", "mean": -2.76, "tensor": [[-2.63, 0, 0], [0, -2.75, 0.09], [0, 0.17, -2.89]]}]}, "structure": {"cell": {"a": 3.294, "b": 5.771, "c": 5.372}, "sites": [["In", "2a", 0, 0.176, 0], ["Al", "2b", 0.5, 0.3394, 0.4984], ["N", "2a", 0, 0.1893, 0.5937], ["N", "2b", 0.5, 0.3659, 0.1484]], "relaxed_in": "r²SCAN", "starting_structure": "an ordered model of a disordered alloy, made by putting other elements into a structure from the Materials Project or the Crystallography Open Database and relaxing it with the learned potential PET-OMat"}, "ground_state": {"method": "r²SCAN", "program": "dft", "energy_above_hull_meV_per_atom": 39, "magnetic_order": "none"}, "notes_on_the_results": {"notes": ["The field's k-mesh was a little too coarse. So HSE06's response is corrected by two thirds of the change that r²SCAN shows from that mesh to a converged one, since HSE06's electronic permittivity changed by about that share in our tests. Uncorrected, the mean electronic permittivity is 5.16.", "The remaining notes are on the crystal's structure and ground state.", "Another structure of this formula, one from the Materials Project in space group Pna2_1, lies 26 meV per atom below the crystal."]}, "run_times": {"this_property": ["HSE06 single point (8 atoms, 54 k-points): 9 s on 16 vCPUs (AMD EPYC).", "HSE06 DFPT permittivity and Born charges with their ground state (8 atoms, 54 k-points): 3.4 min on 16 vCPUs (AMD EPYC).", "r²SCAN DFPT permittivity and Born charges with their ground state (8 atoms, 54 k-points): 41 s on 4 vCPUs (AMD EPYC).", "r²SCAN DFPT permittivity and Born charges with their ground state (8 atoms, 144 k-points, further k-points of its own for the field's response): 15 s on 16 vCPUs (AMD EPYC).", "Together these used 63 vCPU-minutes."]}}